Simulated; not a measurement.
{"formula": "Li8Cu5O10", "space_group": "Cm", "property": "relaxed structure and formation energy", "method": {"name": "r²SCAN", "program": "dft", "known_error": "On oxides and halides in our tests, it missed measured formation enthalpies by 0.07 eV per atom and volumes by 1% on average. Its competing phases and elements may have used any of our builds. Put on one zero, their energies agreed within 0.13 meV per atom in nine of ten, but about one magnetic run in fifty ended in another state."}, "notes": ["A learned potential took the relaxation's first steps, and DFT finished it. No distortion of lower symmetry was looked for, except any that an order of spins or orbitals brings, so the crystal may be unstable against one.", "The hull is built from a list of measured and predicted phases of these elements, in the same method. Most of those were relaxed by a learned potential and then loosely by DFT, which in a few left the potential's cell as it was.", "In our tests the cohesive energies of 22 transition metals missed by 0.4 eV per atom on average, and a compound carries its elements' errors in proportion.", "A label such as Li1 counts that element's sites, in the structure's order.", "The formation energy is relative to bcc Li, fcc Cu and O₂ molecules.", "Our list of phases has no other structure of this formula, so none was compared.", "Its gap is called direct or indirect in the zone of the magnetic cell, which is twice as large as the crystal's primitive cell and folds its bands.", "r²SCAN can choose the wrong magnetic order, or give one to a crystal that really has none."], "caution": "Some of these results are doubtful; see the notes after them.", "structure": {"cell": {"a": 6.606, "b": 13.605, "c": 5.259, "beta": 108.77}, "sites": [["Li", "2a", 0, 0, 0], ["Li", "2a", 0.4243, 0, 0.9548], ["Li", "4b", 0.1107, 0.1192, 0.7404], ["Li", "4b", 0.183, 0.3834, 0.7836], ["Li", "4b", 0.4256, 0.2252, 0.9271], ["Cu", "2a", 0.3192, 0, 0.4045], ["Cu", "4b", 0.2968, 0.1999, 0.3653], ["Cu", "4b", 0.2989, 0.4019, 0.3305], ["O", "2a", 0.7317, 0, 0.055], ["O", "2a", 0.9156, 0, 0.6091], ["O", "4b", 0.229, 0.2898, 0.0928], ["O", "4b", 0.2434, 0.0974, 0.1242], ["O", "4b", 0.3526, 0.3034, 0.601], ["O", "4b", 0.3714, 0.111, 0.6466]], "relaxed_in": "r²SCAN", "before_relaxation": {"source": "a guess, made by putting other elements into another crystal's structure, and relaxing or resizing it with learned potentials", "space_group": "Cm", "cell": {"a": 6.782, "b": 13.505, "c": 5.209, "beta": 109.2}, "sites": [["Li", "2a", 0, 0, 0], ["Li", "2a", 0.4238, 0, 0.9501], ["Li", "4b", 0.1116, 0.1189, 0.7357], ["Li", "4b", 0.1795, 0.3831, 0.7769], ["Li", "4b", 0.4262, 0.224, 0.9299], ["Cu", "2a", 0.3172, 0, 0.3984], ["Cu", "4b", 0.2951, 0.2001, 0.3636], ["Cu", "4b", 0.2998, 0.4012, 0.3285], ["O", "2a", 0.7333, 0, 0.0561], ["O", "2a", 0.9078, 0, 0.6021], ["O", "4b", 0.2247, 0.2926, 0.0844], ["O", "4b", 0.242, 0.0955, 0.1177], ["O", "4b", 0.3551, 0.3062, 0.6056], ["O", "4b", 0.3708, 0.1075, 0.6493]]}}, "values": {"formation_energy_eV_per_atom": -1.434, "energy_above_hull_meV_per_atom": 28, "cohesive_energy_eV_per_atom": 4.06, "band_gap_eV": 0.34, "gap_is_direct": false, "least_direct_gap_eV": 0.37, "density_g_per_cm3": 3.96, "volume_Å3_per_atom": 9.73, "magnetic_order": "antiferromagnetic", "kind_of_order_is_decided_in_this_method": true, "net_moment_μB_per_formula_unit": 0.0, "dimensions_of_bonding": 3, "is_polar": true, "nearest_neighbours_Å": {"Cu–O": 1.83, "Li–O": 1.89}, "neighbours": {"Li1": "4 O (1 at 1.89, 1 at 1.95 and 2 at 2.02 Å), 2 Li at 2.38 Å and 1 Cu at 2.47 Å [LiO₄, with angles of 82, 101, 106 and 130°]", "Li2": "5 O (1 at 1.93 and 4 at 2.16 Å) [distorted LiO₅ square pyramid]", "Li3": "4 O (2 at 1.94, 1 at 1.95 and 1 at 2.05 Å) [LiO₄, with angles of 85 to 133°]", "Li4": "5 O (4 at 1.95 to 2.09 and 1 at 2.57 Å) and 4 Li at 2.54 to 2.69 Å", "Li5": "5 O (4 at 1.92 to 2.09 and 1 at 2.52 Å) and 1 Li at 2.46 Å", "Cu1": "4 O at 1.93 Å and 1 Li at 2.47 Å [CuO₄ square, angles 85 to 103°]", "Cu2": "4 O (2 at 1.83, 1 at 1.84 and 1 at 1.85 Å) [CuO₄ square]", "Cu3": "4 O at 1.90 to 1.95 Å [CuO₄ square, angles 83 to 96°]", "O1": "4 Li (1 at 1.89, 1 at 1.93 and 2 at 2.09 Å) and 2 Cu at 1.91 Å", "O2": "2 Cu at 1.95 Å and 5 Li (1 at 1.95, 2 at 2.05 and 2 at 2.57 Å)", "O3 and O5": "2 Cu at 1.83 to 1.93 Å and 3 Li at 1.92 to 2.01 Å", "O4": "2 Cu at 1.84 and 1.93 Å and 4 Li (3 at 1.95 to 2.16 and 1 at 2.52 Å)", "O6": "2 Cu at 1.85 and 1.93 Å and 4 Li at 1.94 to 2.16 Å"}, "shortest_distances_of_other_pairs_Å": {"Cu–Cu": 2.67}, "lowest_mixture_of_other_formulas": [{"formula": "Li3CuO3", "space_group": "P4_2/mnm", "share_of_atoms": 0.609, "formation_energy_eV_per_atom": -1.626, "structure_is_from": "the Materials Project"}, {"formula": "Li2CuO2", "space_group": "Immm", "share_of_atoms": 0.217, "formation_energy_eV_per_atom": -1.555, "structure_is_from": "the Materials Project"}, {"formula": "CuO", "space_group": "C2/c", "share_of_atoms": 0.174, "formation_energy_eV_per_atom": -0.771, "structure_is_from": "the Materials Project"}], "energy_above_that_mixture_meV_per_atom": 28}, "notes_on_the_results": {"notes": ["Through its 4 to 5 O, each Li shares edges with 4 to 7 Li and 1 to 2 Cu, and corners with 1 to 4 Li (Li–O–Li 91 to 157°) and 6 Cu. Through its 4 O, Cu1 shares edges with 3 Li and 2 Cu, and corners with 10 Li. Through its 4 O, Cu2 shares edges with 2 Li and 2 Cu, and corners with 10 Li. Through its 4 O, Cu3 shares edges with 3 Li and 2 Cu, and corners with 9 Li.", "The relaxed crystal is itself among the listed phases, one built by analogy with a form of Na₈Cu₅O₁₀.", "Without a U, the gap in r²SCAN of a compound with moments on an open d shell can be several times too narrow."]}, "run_times": {"relaxation_and_ground_state": ["The learned potential PET-MAD, first guess at the structure, which DFT may not use (23 atoms): 12 s on 4 vCPUs (AMD EPYC).", "r²SCAN single point (23 atoms, 48 k-points, spin-polarised): 20 s on 4 vCPUs (AMD EPYC).", "r²SCAN single point, 14 runs: from 7 s (23 atoms, 192 k-points, light settings) to 48 s (46 atoms, 192 k-points, spin-polarised) on 16 vCPUs (AMD EPYC), summing to 5.8 min.", "r²SCAN relaxation, 3 runs (spin-polarised): from 24 s (23 atoms, 162 k-points, 5 steps) to 72 s (46 atoms, 45 k-points, 7 steps) on 16 vCPUs, summing to 2.4 min.", "r²SCAN single point with band energies, 2 runs (46 atoms, 192 k-points, spin-polarised): 80 s (bands at 69 k-points) and 2.0 min (bands at 111 k-points) on 16 vCPUs (AMD EPYC).", "Together these used 3.1 vCPU-hours."]}}